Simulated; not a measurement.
{"formula": "La2FeRuAs2O2", "space_group": "P-4m2", "property": "orbital make-up of the electronic states", "method": {"name": "r²SCAN, with Löwdin's projections of the states", "program": "our DFT code", "known_error": "In our tests on 61 crystals, our DFT code and VASP agreed within 0.05 eV on a centre and 1 point on a share nine times in ten, but another choice of orbitals often changes a share by 10 to 60% of itself, and typically moves a centre by 0.1 eV, or by 0.3 for an early metal's d and 0.7 for a metal's p."}, "notes": ["Our DFT code projects the states on free atoms' orbitals, made orthogonal by Löwdin's method, and our own script averages over energy, so counts and shares are approximate.", "A shell's centre is the mean energy of the middle 80% of its filled states, over all its element's atoms, and its marks are the means around their 10% and 90% points. Its count includes its share of the bonds, so a formally empty shell has one too.", "What a shell has below the lowest energy that is counted, as in the 2s bands of N, O and F, is left out, so its count can be short.", "Energies are from the Fermi level, and states are counted down to −12 eV, or −17 for As 4s. A shell may have gaps between its marks, so its centre is a mean and needn't be a level. Weight in a distant band can pull a mark far out, and the centre too.", "Densities of states are of both spins, and are converged to about 5%, except beside narrow peaks and in dips. Those at the Fermi level are averaged over about 0.1 eV, so beside a steep edge they take in its tail.", "The rest of the states lies in shells that aren't named, such as most elements' outer s, or in no orbital, as between the atoms. Most metals' empty p shells aren't projected on, so their neighbours' counts and shares take in part of that weight.", "The d shell of La is wide enough to take in part of the neighbours' states, so its weight in the filled states and at the Fermi level can be too high.", "The f shell of La is empty in the free atom, so its count is mixed in from other states, and its weight in the filled states and at the Fermi level depends much on the projection.", "The remaining notes are on the crystal's structure and ground state.", "r²SCAN can give a metal moments that are too large, or that the real one lacks, and can choose the wrong order."], "caution": "The crystal's structure or ground state is in some doubt; see the notes after the results.", "values": {"filled_shells": {"La 5d": {"electrons_per_atom": 1.4, "centre_eV": -4.43, "lower_mark_eV": -6.2, "upper_mark_eV": -1.8}, "La 4f": {"electrons_per_atom": 0.2, "centre_eV": -3.57, "lower_mark_eV": -4.9, "upper_mark_eV": -1.1}, "Fe 3d": {"electrons_per_atom": 6.7, "centre_eV": -2.88, "lower_mark_eV": -4.8, "upper_mark_eV": -0.7}, "Ru 4d": {"electrons_per_atom": 7.5, "centre_eV": -2.66, "lower_mark_eV": -5.1, "upper_mark_eV": -0.7}, "As 4s": {"electrons_per_atom": 1.6, "centre_eV": -11.81, "lower_mark_eV": -12.4, "upper_mark_eV": -8.5}, "As 4p": {"electrons_per_atom": 3.7, "centre_eV": -3.93, "lower_mark_eV": -5.5, "upper_mark_eV": -1.6}, "O 2p": {"electrons_per_atom": 4.7, "centre_eV": -4.27, "lower_mark_eV": -5.1, "upper_mark_eV": -3.3}}, "states_at_the_fermi_level_per_eV_per_atom": 0.067, "mean_states_per_eV_per_atom_in_ranges_from_the_fermi_level": {"−1.5 to 0 eV": 0.43, "−0.3 to 0 eV": 0.13, "0 to 0.3 eV": 0.18, "0 to 1.5 eV": 0.5}, "shares_at_the_fermi_level_percent": {"Fe 3d": 33, "Ru 4d": 30, "As 4p": 16, "La 5d": 10, "La 4f": 2, "O 2p": 2, "the rest": 6}, "states_at_the_fermi_level_per_eV_per_atom_of_its_element": {"La 5d": 0.028, "La 4f": 0.006, "Fe 3d": 0.18, "Ru 4d": 0.16, "As 4s": 0.001, "As 4p": 0.044, "O 2p": 0.005}}, "structure": {"cell": {"a": 4.076, "c": 8.727}, "sites": [["La", "2g", 0, 0.5, 0.36], ["Fe", "1a", 0, 0, 0], ["Ru", "1b", 0.5, 0.5, 0], ["As", "2g", 0, 0.5, 0.8492], ["O", "1c", 0.5, 0.5, 0.5], ["O", "1d", 0, 0, 0.5]], "relaxed_in": "r²SCAN", "starting_structure": "a calculated one from the Alexandria database"}, "ground_state": {"method": "r²SCAN", "program": "our DFT code", "energy_above_hull_meV_per_atom": 40, "magnetic_order": "antiferromagnetic"}, "notes_on_the_results": {"notes": ["Within 1.5 eV of the Fermi level the density of states, per eV and atom and averaged over about 0.1 eV, is highest (1.02) at −0.75 eV. It stays above half of that from −0.88 to −0.63 eV. Within 1.5 eV of the Fermi level it is lowest (0.045) at −0.05 eV.", "The remaining notes are on the crystal's structure and ground state.", "The ground state's bands, in r²SCAN, touch or overlap only slightly, and that functional can close a real gap."]}, "run_times": {"this_property": ["Our DFT code, r²SCAN single point with density of states (16 atoms, 6×6×6 k-mesh, 12×12×12 k-mesh for the density of states, spin-polarised): 2.1 min on 16 vCPUs (AMD EPYC)."]}}